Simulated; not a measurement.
{"material": "amorphous SiO₂/largely crystalline HfO₂ with an oxide layer of 50% Ba and 50% Mg, at 10.9×10¹⁴ cations/cm²", "family": "thinner and thicker dipole layers between amorphous silica and largely crystalline hafnia", "design": {"dopant": "Ba", "codopant": "Mg", "share": 50, "cations": 12}, "added_cations_1e14_per_cm2": {"Ba": 5.44, "Mg": 5.44}, "method": "Learned potentials made this structure. NEP89 quenched the two films, and PET-MAD relaxed them, and then, with every mass set to 25 u, melted the middle of the stack at 5000 K, held it at 3200 K for 4.5 ps, cooled it to 1400 K in 9 ps and then to 100 K, and relaxed it. r²SCAN at 500 eV (PAW, Γ point, dipole correction) then relaxed it for up to 12 steps, towards 0.12 eV/Å. Atoms tagged 0 stayed where the potentials put them, and those tagged 2 moved as one body. The undoped stacks' and crystalline oxides' values were calculated beforehand in the DFT code, with the same PAW files. A threshold shift is the vacuum step of a blank, which is the same stack with a layer of HfO₂, less this stack's. The blank's layer has as many cations as this one. What HSE06 adds to the blank is taken from a blank with eight. No cell was tested for whether bonds still join the silica to the hafnia.", "check_against_measurements": "At this dose the method failed its check. With La, Al and Y, mean shifts from the blank were 0.37 V off, where predicting no shift gives 0.29, though the three came out in the measured order. From the stack with no layer, which wasn't the check's zero, they were 0.20 V off. The measured values were interpolated or scaled from other doses, and the other elements and quantities are unchecked at this one. No measured shift was compared for Ba. Measured with Mg alone, in other stacks: −0.2 V (Ritzenthaler et al., ICICDT 2015) and −0.5 V (Sato et al., VLSI Symposium 2008), both at unknown doses.", "limits": "There is no silicon channel, gate metal or fixed charge, and the layer was put at the interface by hand. The potentials have no explicit long-range electrostatics. PET-MAD's energies favour large dipoles more than r²SCAN's do, so it probably exaggerates differences between layers. The slab's free faces can set its gap. The melt's height is fixed by an assumed volume for each oxide, which the added thickness mostly repeats.", "note": "This is one small glass. Its step scatters from glass to glass by 0.6 to 1.2 V, depending on the layer, so only the mean of many is a prediction. A state's shares are as the DFT code divides it among the atoms, and another division would give other shares.", "zero_of_the_shifts": "The blank only adds HfO₂ to HfO₂, which should shift nothing, yet its vacuum step lies 0.41 ± 0.05 V from that of the stack with no layer, for an unknown cause. So the zero of these shifts is unsure by about that much, and those from the blank were mostly more negative than the measured ones.", "threshold_shift_of_all_cells_V": {"mean": -1.386, "standard_error": 0.094, "cells": 127, "mean_from_the_stack_with_no_layer": -0.976}, "r2SCAN": {"vacuum_step_hafnia_less_silica_eV": 0.341, "slab_gap_eV": 3.651, "highest_filled_state_shares": {"Si": 0.0, "O": 0.93, "Hf": 0.03, "Mg": 0.02, "Ba": 0.02}, "lowest_empty_state_shares": {"Si": 0.2, "O": 0.72, "Hf": 0.0, "Mg": 0.03, "Ba": 0.06}, "threshold_shift_V": -2.277, "largest_force_left_eV_per_angstrom": 0.056, "dopants": {"Ba": {"effective_coordination_number": 5.84, "oxygen_bond_angstrom": 2.744, "share_of_its_oxygens_on_Si": 0.66, "share_of_its_oxygens_on_Hf": 0.34}, "Mg": {"effective_coordination_number": 4.12, "oxygen_bond_angstrom": 2.013, "share_of_its_oxygens_on_Si": 0.79, "share_of_its_oxygens_on_Hf": 0.16}}, "Si_O_Si_bridges": 39, "oxygens_on_one_Si": 18, "O_O_bonds": 0}, "structure_from_the_learned_potentials": {"cell_angstrom": [10.5, 10.5, 30.0], "elements": "Si O Si Si Si O O Si O O Si O O O O O Si O Si O O O O Si O Si Si O O O O Si O O O Si Si Si O O O Si Si Si Si O Si O O O O O O Si O O Si O O O O O O O O O Si O O Si O O Hf Hf O O O O Hf O Hf O O O O O O O Hf O O O O Hf Hf O O O Hf Hf O O Hf Hf O O O Hf O O O O O O O Hf Hf O Hf O O O O O O O O Hf O Hf O Hf Hf O O Hf O Hf O Hf O Hf Hf O Mg O Mg Mg O O Ba Mg Ba O O Mg Ba O Ba O O Ba O O Ba O O Mg", "tags": "000101000001100001110101011000110100001110110110101011000011010011101011212221211122111211212222122122212211221122212211112211121211211221221111111111111111111111111111", "positions_angstrom": [[4.517, 4.554, 6.15], [3.075, 4.313, 6.843], [4.161, 9.939, 6.167], [7.948, 5.414, 15.776], [8.043, 7.101, 6.232], [5.448, 1.228, 15.115], [4.951, 3.144, 5.493], [3.866, 0.668, 8.648], [1.1, 3.578, 8.51], [8.564, 9.489, 8.598], [5.426, 1.963, 6.51], [4.578, 5.022, 14.364], [3.597, 1.848, 13.205], [9.339, 2.092, 8.238], [1.422, 2.11, 6.402], [8.844, 5.83, 5.636], [1.598, 0.598, 6.983], [6.808, 9.584, 10.748], [5.876, 4.615, 13.554], [5.678, 0.443, 12.534], [9.036, 8.365, 6.294], [8.366, 8.322, 12.882], [6.899, 2.22, 7.076], [7.106, 8.408, 15.946], [2.257, 0.732, 8.462], [9.284, 9.116, 13.95], [10.247, 1.01, 12.502], [7.51, 6.721, 7.73], [4.508, 1.939, 7.864], [8.569, 0.456, 6.341], [1.323, 0.658, 12.649], [10.235, 3.949, 11.811], [5.689, 4.797, 7.256], [9.457, 0.244, 13.756], [2.621, 10.382, 5.947], [6.006, 6.187, 8.029], [9.541, 4.578, 6.351], [8.461, 1.982, 6.857], [3.445, 5.752, 10.988], [5.687, 6.111, 9.63], [10.132, 2.644, 12.792], [9.264, 9.726, 7.131], [4.954, 6.412, 11.173], [2.432, 0.786, 13.834], [1.624, 3.633, 6.957], [1.59, 6.415, 12.874], [5.19, 1.616, 13.622], [5.227, 0.574, 5.695], [9.701, 0.505, 11.122], [0.638, 4.596, 6.092], [5.858, 3.023, 13.072], [5.017, 7.252, 7.308], [9.494, 5.254, 12.296], [5.904, 0.379, 10.888], [9.304, 4.631, 7.985], [4.519, 5.859, 5.159], [5.155, 7.275, 5.682], [0.322, 10.137, 7.176], [8.546, 9.008, 15.407], [0.918, 6.618, 10.271], [6.736, 7.377, 5.298], [1.916, 1.537, 15.148], [4.384, 8.617, 5.26], [4.37, 9.854, 7.806], [0.19, 8.328, 14.087], [9.604, 3.503, 10.38], [1.786, 5.871, 11.35], [8.979, 3.137, 5.835], [2.989, 7.415, 15.243], [10.008, 3.449, 8.87], [5.837, 5.29, 12.014], [6.704, 1.628, 10.267], [3.703, 2.941, 23.321], [1.85, 6.826, 20.691], [8.946, 1.53, 22.836], [3.705, 1.569, 24.796], [1.956, 4.059, 23.019], [0.027, 9.888, 17.629], [0.204, 2.944, 23.316], [7.219, 2.442, 21.155], [5.419, 1.556, 20.561], [0.159, 5.493, 21.087], [5.452, 1.53, 22.835], [3.701, 6.829, 24.766], [3.802, 2.629, 21.211], [8.948, 7.916, 19.158], [7.25, 7.928, 21.172], [1.958, 9.316, 23.007], [5.332, 6.365, 20.67], [3.452, 5.501, 20.639], [7.204, 4.39, 24.84], [5.978, 2.376, 18.852], [3.7, 4.387, 24.841], [0.206, 8.199, 23.287], [5.452, 5.537, 24.405], [8.952, 4.056, 23.024], [0.399, 0.46, 20.568], [3.709, 9.625, 24.825], [8.956, 0.274, 24.413], [10.437, 9.353, 19.474], [5.451, 4.057, 23.029], [0.206, 4.389, 24.834], [7.206, 8.196, 23.292], [3.322, 4.954, 18.559], [0.203, 6.829, 24.759], [5.449, 6.784, 22.813], [5.364, 4.971, 19.003], [8.872, 6.551, 20.699], [5.461, 9.314, 23.01], [1.956, 6.789, 22.809], [5.641, 10.171, 19.983], [5.51, 7.715, 19.205], [7.201, 1.571, 24.797], [0.208, 9.627, 24.825], [0.205, 1.57, 24.786], [9.064, 1.572, 20.705], [3.708, 8.196, 23.289], [7.201, 6.829, 24.768], [7.196, 4.084, 18.927], [3.68, 7.971, 21.136], [7.231, 4.954, 14.355], [1.914, 3.096, 19.132], [8.948, 6.785, 22.81], [7.21, 9.626, 24.831], [7.146, 5.347, 20.721], [1.375, 5.694, 18.9], [1.816, 8.424, 19.309], [1.955, 5.537, 24.398], [6.977, 9.261, 17.322], [7.201, 2.943, 23.322], [0.192, 2.853, 21.189], [7.122, 8.941, 19.336], [8.953, 5.537, 24.4], [0.107, 8.016, 21.189], [9.498, 5.751, 15.417], [5.458, 0.275, 24.414], [1.959, 1.533, 22.834], [0.143, 4.199, 19.572], [8.956, 9.314, 23.008], [1.959, 0.275, 24.411], [3.865, 9.594, 17.286], [2.052, 1.732, 20.625], [3.83, 9.003, 19.117], [8.491, 10.468, 19.688], [4.132, 9.032, 15.455], [4.998, 7.812, 11.846], [6.37, 8.855, 12.77], [4.101, 6.048, 15.998], [9.004, 5.252, 19.071], [4.36, 0.585, 10.183], [3.817, 1.655, 17.092], [8.286, 0.409, 9.904], [2.129, 4.019, 14.395], [5.973, 8.658, 14.817], [7.171, 6.804, 16.257], [10.036, 6.466, 13.653], [0.971, 7.486, 16.839], [1.358, 4.242, 11.559], [8.809, 0.916, 16.742], [3.074, 9.825, 14.008], [3.538, 6.757, 17.869], [4.773, 3.348, 10.462], [9.09, 2.721, 19.062], [3.275, 0.48, 19.714], [9.037, 7.479, 10.336], [3.283, 4.294, 16.693], [7.592, 4.31, 16.932], [2.149, 8.108, 13.675]]}, "structure_after_r2SCAN": {"cell_angstrom": [10.5, 10.5, 30.0], "elements": "Si O Si Si Si O O Si O O Si O O O O O Si O Si O O O O Si O Si Si O O O O Si O O O Si Si Si O O O Si Si Si Si O Si O O O O O O Si O O Si O O O O O O O O O Si O O Si O O Hf Hf O O O O Hf O Hf O O O O O O O Hf O O O O Hf Hf O O O Hf Hf O O Hf Hf O O O Hf O O O O O O O Hf Hf O Hf O O O O O O O O Hf O Hf O Hf Hf O O Hf O Hf O Hf O Hf Hf O Mg O Mg Mg O O Ba Mg Ba O O Mg Ba O Ba O O Ba O O Ba O O Mg", "tags": "000101000001100001110101011000110100001110110110101011000011010011101011212221211122111211212222122122212211221122212211112211121211211221221111111111111111111111111111", "positions_angstrom": [[4.517, 4.554, 6.15], [3.075, 4.313, 6.843], [4.161, 9.939, 6.167], [8.085, 5.714, 15.704], [8.043, 7.101, 6.232], [5.203, 1.192, 15.065], [4.951, 3.144, 5.493], [3.866, 0.668, 8.648], [1.1, 3.578, 8.51], [8.564, 9.489, 8.598], [5.426, 1.963, 6.51], [4.676, 5.247, 14.323], [3.702, 2.166, 13.007], [9.339, 2.092, 8.238], [1.422, 2.11, 6.402], [8.844, 5.83, 5.636], [1.598, 0.598, 6.983], [6.889, 9.727, 10.783], [5.983, 4.767, 13.574], [5.723, 0.627, 12.503], [9.036, 8.365, 6.294], [8.619, 8.464, 12.85], [6.899, 2.22, 7.076], [7.275, 8.732, 15.845], [2.257, 0.732, 8.462], [9.475, 9.393, 13.889], [10.295, 1.326, 12.36], [7.51, 6.721, 7.73], [4.508, 1.939, 7.864], [8.569, 0.456, 6.341], [1.397, 1.075, 12.403], [10.273, 4.201, 11.763], [5.689, 4.797, 7.256], [9.58, 0.495, 13.594], [2.621, 10.382, 5.947], [6.006, 6.187, 8.029], [9.541, 4.578, 6.351], [8.461, 1.982, 6.857], [3.508, 5.901, 10.948], [5.74, 6.13, 9.62], [10.118, 2.931, 12.763], [9.264, 9.726, 7.131], [5.056, 6.45, 11.155], [2.472, 1.15, 13.624], [1.624, 3.633, 6.957], [1.666, 6.718, 12.746], [5.214, 1.761, 13.602], [5.227, 0.574, 5.695], [9.727, 0.879, 10.97], [0.638, 4.596, 6.092], [6.054, 3.132, 13.302], [5.017, 7.252, 7.308], [9.575, 5.552, 12.19], [5.924, 0.491, 10.871], [9.304, 4.631, 7.985], [4.519, 5.859, 5.159], [5.155, 7.275, 5.682], [0.322, 10.137, 7.176], [8.719, 9.341, 15.332], [1.004, 6.765, 10.127], [6.736, 7.377, 5.298], [1.956, 1.926, 14.92], [4.384, 8.617, 5.26], [4.37, 9.854, 7.806], [0.389, 8.642, 14.051], [9.617, 3.7, 10.36], [1.851, 6.084, 11.264], [8.979, 3.137, 5.835], [3.261, 7.825, 15.083], [10.008, 3.449, 8.87], [5.867, 5.257, 11.966], [6.65, 1.735, 10.172], [3.77, 3.361, 23.182], [1.917, 7.236, 20.557], [9.013, 1.95, 22.696], [3.772, 1.989, 24.656], [2.022, 4.479, 22.88], [0.16, 10.367, 17.532], [0.271, 3.365, 23.177], [7.283, 2.886, 20.972], [5.461, 1.959, 20.425], [0.24, 5.904, 20.951], [5.518, 1.951, 22.696], [3.767, 7.249, 24.627], [3.858, 3.052, 21.065], [9.032, 8.326, 19.02], [7.323, 8.348, 21.03], [2.025, 9.736, 22.868], [5.402, 6.781, 20.543], [3.518, 5.915, 20.514], [7.27, 4.81, 24.7], [6.001, 2.762, 18.711], [3.766, 4.807, 24.702], [0.273, 8.619, 23.148], [5.518, 5.957, 24.266], [9.018, 4.476, 22.885], [0.462, 0.868, 20.459], [3.776, 10.045, 24.686], [9.023, 0.695, 24.274], [10.512, 9.767, 19.352], [5.518, 4.477, 22.89], [0.272, 4.81, 24.695], [7.273, 8.616, 23.152], [3.391, 5.35, 18.453], [0.269, 7.249, 24.62], [5.516, 7.204, 22.674], [5.441, 5.371, 18.89], [8.949, 6.965, 20.571], [5.527, 9.734, 22.871], [2.022, 7.209, 22.67], [5.716, 10.577, 19.837], [5.601, 8.117, 19.063], [7.267, 1.991, 24.657], [0.274, 10.047, 24.686], [0.272, 1.99, 24.647], [9.141, 1.981, 20.571], [3.774, 8.617, 23.15], [7.267, 7.25, 24.628], [7.249, 4.46, 18.885], [3.762, 8.382, 20.988], [7.342, 5.264, 14.281], [1.97, 3.478, 18.984], [9.014, 7.206, 22.67], [7.277, 10.046, 24.691], [7.21, 5.762, 20.622], [1.448, 6.111, 18.761], [1.899, 8.848, 19.198], [2.022, 5.957, 24.258], [7.069, 9.623, 17.182], [7.267, 3.363, 23.183], [0.257, 3.273, 21.045], [7.205, 9.344, 19.215], [9.02, 5.957, 24.261], [0.173, 8.427, 21.052], [9.638, 5.986, 15.302], [5.525, 0.695, 24.275], [2.026, 1.953, 22.694], [0.211, 4.618, 19.432], [9.022, 9.734, 22.869], [2.025, 0.695, 24.272], [3.87, 9.953, 17.159], [2.11, 2.143, 20.509], [3.925, 9.41, 19.006], [8.568, 10.886, 19.524], [4.338, 9.58, 15.28], [5.227, 7.842, 11.823], [6.576, 8.945, 12.708], [4.265, 6.428, 15.897], [9.051, 5.641, 18.972], [4.361, 0.565, 10.18], [3.67, 2.006, 17.051], [8.278, 0.491, 9.862], [2.111, 4.44, 14.423], [6.17, 8.948, 14.686], [7.367, 7.137, 16.165], [10.07, 6.815, 13.552], [1.267, 8.031, 16.714], [1.403, 4.464, 11.518], [8.804, 1.316, 16.762], [3.095, 10.186, 13.796], [3.633, 7.135, 17.752], [4.518, 3.354, 10.636], [9.18, 3.103, 18.917], [3.354, 0.895, 19.601], [9.077, 7.463, 10.25], [3.338, 4.672, 16.595], [7.689, 4.631, 16.852], [2.319, 8.4, 13.545]]}, "run_times": ["melt and quench of 2 cells with the learned potential PET-MAD, 64 runs (168 atoms): 2,081 to 5,093 s each on 4 vCPUs (AMD EPYC, Intel Xeon).", "r²SCAN relaxation, 127 runs (168 atoms): 87 to 958 s each on 16 vCPUs (AMD EPYC, Intel Xeon).", "HSE06 single point, 4 runs (168 atoms): 447 to 773 s each on 16 vCPUs (AMD EPYC, Intel Xeon)."]}